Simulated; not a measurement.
{"series": "CH3OH* + F* → CH3O* + HF* on Rh(111)", "what_changes": "the layer that covers the face", "about": "These values are gathered from the members' own records, and the series may have further members that aren't given here. A pair of members is compared in the methods that have both. The methods disagree on it if two put it in opposite orders, each by more than any stated margin, and it's otherwise too close to tell if one is within that margin. Signs are counted likewise. A percentage is null where the mean size is within the margin. Agreement between methods doesn't show that they're right.", "quantities": [{"quantity": "the top above the reactants, in eV", "methods_and_checks": ["Plane-wave PAW DFT. rev-vdW-DF2 made the structures and vibrations, from starts that learned potentials proposed, and r²SCAN+rVV10, optB88-vdW and RPBE are single points on those structures. optB88-vdW is close kin to rev-vdW-DF2, so their agreement shows little. RPBE has no dispersion, so it binds large fragments too weakly, to the slab and to each other. A star marks what is adsorbed. Energies are electronic, with no zero-point energy unless they say so. PET-MAD ran with D3 dispersion. A covered cell keeps its whole layer, and no barrier to getting through that is counted. Against 15 barriers of small molecules on Ru, Rh, Ir and NiAl, derived from measurements (three are those of functionals that match molecular beams, one of them RPBE), the mean absolute error was 0.41 eV (46% of the mean size) in rev-vdW-DF2, 0.50 (55%) in r²SCAN+rVV10, 0.35 (39%) in optB88-vdW and 0.16 (18%) in RPBE. On average rev-vdW-DF2 put the 7 from the gas 0.56 eV (77%) too low, the 5 splittings on the surface 0.29 eV (31%) too low and the 3 recombinations 0.28 eV (22%) too high. In rev-vdW-DF2, 29 differences between them of over 0.2 eV (0.87 on average) were 58% off, and 86% had the right sign. So rev-vdW-DF2 missed our pass mark (0.2 eV and 25%, with differences under 50% off and 85% right in sign). RPBE met it. Trends between faces are barely tested. No measured case had a halogen, a precursor or a large ligand, or was on Mo or a silicide. That check is of clean faces. Among spectators only two values were checked, water's binding among O on Ru and CO's barrier to burning among O on Rh (with 0.44 of a layer, against the measured 0.5), and the mean absolute error was 0.18 eV (20% of the mean size) in rev-vdW-DF2, 0.33 (37%) in r²SCAN+rVV10, 0.18 (21%) in optB88-vdW and 0.27 (30%) in RPBE. These are too few for a pass."], "members": [{"member": "none", "rev-vdW-DF2": 0.09, "r²SCAN+rVV10": 0.19, "optB88-vdW": 0.11, "RPBE": 0.07}, {"member": "F*, 10 in the cell, or 9.9 a nm²", "note": "Its own record lists doubts.", "rev-vdW-DF2": 0.75, "r²SCAN+rVV10": 0.87, "optB88-vdW": 0.77, "RPBE": 0.79}], "agreement": {"margin": 0.05, "all methods but RPBE": {"on_each_member's_sign": {"agree": 2, "disagree": 0}, "on_each_pair's_order": {"agree": 1, "disagree": 0}}, "all methods": {"on_each_member's_sign": {"agree": 2, "disagree": 0}, "on_each_pair's_order": {"agree": 1, "disagree": 0}}, "r²SCAN+rVV10 against rev-vdW-DF2": {"on_each_member's_sign": {"agree": 2, "disagree": 0}, "on_each_pair's_order": {"agree": 1, "disagree": 0}, "mean_difference": 0.11, "mean_absolute_difference_as_percent_of_the_mean_size": 26.2, "mean_absolute_difference_in_changes_between_members_as_percent_of_their_mean_size": 3.0}, "optB88-vdW against rev-vdW-DF2": {"on_each_member's_sign": {"agree": 2, "disagree": 0}, "on_each_pair's_order": {"agree": 1, "disagree": 0}, "mean_difference": 0.02, "mean_absolute_difference_as_percent_of_the_mean_size": 4.8, "mean_absolute_difference_in_changes_between_members_as_percent_of_their_mean_size": 0.0}, "RPBE against rev-vdW-DF2": {"on_each_member's_sign": {"agree": 2, "disagree": 0}, "on_each_pair's_order": {"agree": 1, "disagree": 0}, "mean_difference": 0.01, "mean_absolute_difference_as_percent_of_the_mean_size": 7.1, "mean_absolute_difference_in_changes_between_members_as_percent_of_their_mean_size": 9.1}}}]}